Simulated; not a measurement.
{"formula": "ZrIrSn", "space_group": "P-62c", "property": "relaxed structure and ground state", "method": {"name": "r²SCAN", "program": "dft", "spin_orbit_shift_from": {"band gap": "r²SCAN+SOC", "formation energy": "r²SCAN+SOC"}, "in_general": "The crystal is relaxed with density functional theory in a plane-wave PAW code, using r²SCAN, a meta-GGA functional, with spin. DFT starts from a learned potential's guess (PET-MAD or PET-OMat) where that lies near the starting structure, and from the starting structure too where the guess goes far. A few collinear magnetic orders are tried wherever a moment survives, and the relaxation keeps the starting symmetry unless such an order lowers it. All this is at 0 K, for perfectly ordered crystals, without zero-point energy, spin–orbit coupling, a Hubbard U or long-range dispersion forces.", "caveats": ["Grey tin, the reference for Sn, really lies about 0.02 eV per atom below white tin, the metal (Mehl et al., arXiv:2010.07168), and r²SCAN makes that 0.13. So a metal's formation energy can be about 0.1 eV too high for each Sn atom, as our fit to measured intermetallics also finds, with a wide scatter. That changes its energy above competing phases only as far as elemental Sn is one of those competing phases."]}, "notes": ["Grey tin, the reference for Sn, really lies about 0.02 eV per atom below white tin, the metal (Mehl et al., arXiv:2010.07168), and r²SCAN makes that 0.13. So a metal's formation energy can be about 0.1 eV too high for each Sn atom, as our fit to measured intermetallics also finds, with a wide scatter. That changes its energy above competing phases only as far as elemental Sn is one of those competing phases."], "structure": {"cell": {"a": 7.343, "c": 7.405}, "sites": [["Zr", "6h", 0.0185, 0.4045, 0.25], ["Ir", "2b", 0, 0, 0.25], ["Ir", "4f", "1/3", "2/3", 0.5385], ["Sn", "6g", 0.7299, 0, 0]], "relaxed_in": "r²SCAN", "starting_structure": "a calculated one from the Materials Project", "before_relaxation": {"space_group": "P-62c", "cell": {"a": 7.352, "c": 7.406}, "sites": [["Zr", "6h", 0.0189, 0.4045, 0.25], ["Ir", "2b", 0, 0, 0.25], ["Ir", "4f", "1/3", "2/3", 0.5385], ["Sn", "6g", 0.7296, 0, 0]]}}, "values": {"volume_Å3_per_atom": 19.21, "density_g_per_cm3": 11.59, "formation_energy_eV_per_atom": -0.832, "cohesive_energy_eV_per_atom": 6.19, "band_gap_eV": 0.0, "formation_energy_with_spin_orbit_eV_per_atom": -0.827, "band_gap_with_spin_orbit_eV": 0.0, "magnetic_order": "none"}, "notes_on_the_results": {"notes": ["Relaxed ZrIrSn: space group P-62c, 18 atoms in the primitive cell, 19.21 Å³ per atom, 11.59 g/cm³", "Neighbours: Zr has 5 Ir (2 at 2.84, 1 at 2.90 and 2 at 3.03 Å), 6 Sn (2 at 3.08, 2 at 3.10 and 2 at 3.23 Å) and 4 Zr at 3.71 Å. Ir1 has 6 Sn at 2.71 Å and 3 Zr at 2.90 Å. Ir2 has 3 Sn at 2.72 Å, 6 Zr (3 at 2.84 and 3 at 3.03 Å) and 1 Ir at 3.13 Å. Sn has 4 Ir (2 at 2.71 and 2 at 2.72 Å) and 6 Zr (2 at 3.08, 2 at 3.10 and 2 at 3.23 Å). The shortest Sn–Sn distance is 3.44 Å.", "Formation energy: −0.832 eV per atom, from ω-Zr (space group P6/mmm, lower in r²SCAN than its usual form), fcc Ir (space group Fm-3m) and grey Sn (space group Fd-3m).", "Magnetism: no moments. No lower state came from starting with parallel spins.", "Band gap (r²SCAN): none, so it is a metal. The density of states at the Fermi level, averaged over about 0.1 eV, is 0.42 per eV per atom.", "In r²SCAN it is a metal with spin–orbit coupling and without it. The coupling lowers the density of states at the Fermi level by 0.09 per eV per atom, to 0.33.", "In r²SCAN the coupling raises the formation energy by 0.005 eV per atom, to −0.827."]}, "run_times": {"this_calculation": ["The learned potential PET-MAD, first guess at the structure, which DFT may not use (18 atoms): 11 s on 4 vCPUs (AMD EPYC).", "r²SCAN single point, 4 runs (18 atoms): from 18 s (5×5×5 k-mesh, light settings) to 39 s (5×5×5 k-mesh, spin-polarised, light settings) on 4 vCPUs (AMD EPYC), summing to 2.1 min.", "r²SCAN single point (18 atoms, 7×7×7 k-mesh): 17 s on 16 vCPUs (AMD EPYC).", "r²SCAN relaxation (18 atoms, 5×5×5 k-mesh, 6 steps): 18 s on 16 vCPUs (AMD EPYC).", "r²SCAN single point with band energies (18 atoms, 162 k-points, bands at 80 k-points): 31 s on 16 vCPUs (AMD EPYC).", "r²SCAN single point with density of states (18 atoms, 4×4×4 k-mesh, 8×8×8 k-mesh for the density of states): 16 s on 16 vCPUs (AMD EPYC).", "r²SCAN+SOC single point with density of states (18 atoms, 4×4×4 k-mesh, 8×8×8 k-mesh for the density of states): 52 s on 16 vCPUs (AMD EPYC).", "Together these used 45 vCPU-minutes."]}}